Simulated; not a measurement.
{"series": "the step X–H → H in one of that atom's back bonds (X is the site's own atom), at the dangling bonds in a stack of GeO₂ on Ge(001)", "what_changes": "the site", "about": "These values are gathered from the members' own records, and the series may have further members that aren't given here. A pair of members is compared in the methods that have both. The methods disagree on it if two put it in opposite orders, each by more than any stated margin, and it's otherwise too close to tell if one is within that margin. Signs are counted likewise. A percentage is null where the mean size is within the margin. Agreement between methods doesn't show that they're right.", "quantities": [{"quantity": "the barrier from the start, in eV", "methods_and_checks": ["Plane-wave PAW DFT, with waves that fade out about a cutoff of 510 eV and end at 561, the one k-point (¼, ¼, ¼) and 0.01 eV of Gaussian smearing. A learned potential proposed each route, and r²SCAN and HSE06 each relaxed its ends and its elastic band, unless a member's note says otherwise. The other hybrids are single points on HSE06's path, and the other functionals on r²SCAN's. Each member has its own lowest route, so the partner atoms can differ, as well as what the series changes. A route has a start and an end. Each is this route's own local minimum, with the reactants or the products side by side, and their lowest form can lie well under it. Against 10 measured activation energies of H₂'s reaction with dangling bonds and of the H's loss, with zero-point terms, HSE06 was 0.35 eV off on average (16% of their size). That missed our marks, but beat predicting no change between like cases. The others' mean misses were: HISS 0.36 eV (17%), r²SCAN 0.39 eV (18%). At the Si and Ge of a channel, its barriers counted from H₂ in the gas were on average 0.33 eV too low (21%), and its energies to free an H atom 0.48 eV too high (18%). Some of the measured barriers count from H₂ dissolved in the oxide, which could move that first error by 0.1 eV (6%) either way. Those are all in Si, SiGe, SiC or SiO₂, and no other material's, passivant's or step's energy was checked."], "members": [{"member": "a dangling bond on Ge, backed by three Ge, at H101, 1.5 Å into the Ge from interface 2, Ge(001) under GeO₂", "HSE06": 1.48, "HISS": 1.69, "r²SCAN": 1.39, "RPBE": 1.17}, {"member": "a dangling bond on Ge, backed by three Ge, at H102, 1.5 Å into the Ge from interface 2, Ge(001) under GeO₂", "note": "In HSE06 H194 ends on Ge3 alone, and not midway in a bond. The two paths differ in whether Ge4–H194 changes, so some of the functionals' spread may come from that.", "HSE06": 1.1, "HISS": 1.26, "r²SCAN": 1.02, "RPBE": 0.88}, {"member": "a dangling bond on Ge, backed by two Ge and one O, at H99, 0.9 Å into the Ge from interface 1, Ge(001) under GeO₂", "note": "In HSE06 H194 ends on Ge88 alone, and not midway in a bond. The two paths differ in whether Ge91–H194 changes, so some of the functionals' spread may come from that.", "HSE06": 1.4, "HISS": 1.62, "r²SCAN": 1.29, "RPBE": 1.1}], "agreement": {"margin": 0.05, "all methods": {"on_each_member's_sign": {"agree": 3, "disagree": 0}, "on_each_pair's_order": {"agree": 3, "disagree": 0}}, "HISS against HSE06": {"on_each_member's_sign": {"agree": 3, "disagree": 0}, "on_each_pair's_order": {"agree": 3, "disagree": 0}, "mean_difference": 0.197, "mean_absolute_difference_as_percent_of_the_mean_size": 14.8, "mean_absolute_difference_in_changes_between_members_as_percent_of_their_mean_size": 15.8}, "r²SCAN against HSE06": {"on_each_member's_sign": {"agree": 3, "disagree": 0}, "on_each_pair's_order": {"agree": 3, "disagree": 0}, "mean_difference": -0.0933, "mean_absolute_difference_as_percent_of_the_mean_size": 7.0, "mean_absolute_difference_in_changes_between_members_as_percent_of_their_mean_size": 7.9}, "RPBE against HSE06": {"on_each_member's_sign": {"agree": 3, "disagree": 0}, "on_each_pair's_order": {"agree": 3, "disagree": 0}, "mean_difference": -0.277, "mean_absolute_difference_as_percent_of_the_mean_size": 20.9, "mean_absolute_difference_in_changes_between_members_as_percent_of_their_mean_size": 23.7}}}, {"quantity": "the reverse barrier, in eV", "methods_and_checks": ["Plane-wave PAW DFT, with waves that fade out about a cutoff of 510 eV and end at 561, the one k-point (¼, ¼, ¼) and 0.01 eV of Gaussian smearing. A learned potential proposed each route, and r²SCAN and HSE06 each relaxed its ends and its elastic band, unless a member's note says otherwise. The other hybrids are single points on HSE06's path, and the other functionals on r²SCAN's. Each member has its own lowest route, so the partner atoms can differ, as well as what the series changes. A route has a start and an end. Each is this route's own local minimum, with the reactants or the products side by side, and their lowest form can lie well under it. Against 10 measured activation energies of H₂'s reaction with dangling bonds and of the H's loss, with zero-point terms, HSE06 was 0.35 eV off on average (16% of their size). That missed our marks, but beat predicting no change between like cases. The others' mean misses were: HISS 0.36 eV (17%), r²SCAN 0.39 eV (18%). At the Si and Ge of a channel, its barriers counted from H₂ in the gas were on average 0.33 eV too low (21%), and its energies to free an H atom 0.48 eV too high (18%). Some of the measured barriers count from H₂ dissolved in the oxide, which could move that first error by 0.1 eV (6%) either way. Those are all in Si, SiGe, SiC or SiO₂, and no other material's, passivant's or step's energy was checked."], "members": [{"member": "a dangling bond on Ge, backed by three Ge, at H101, 1.5 Å into the Ge from interface 2, Ge(001) under GeO₂", "HSE06": 0.33, "HISS": 0.34, "r²SCAN": 0.26, "RPBE": 0.28}, {"member": "a dangling bond on Ge, backed by three Ge, at H102, 1.5 Å into the Ge from interface 2, Ge(001) under GeO₂", "note": "In HSE06 H194 ends on Ge3 alone, and not midway in a bond. The two paths differ in whether Ge4–H194 changes, so some of the functionals' spread may come from that.", "HSE06": 0.42, "HISS": 0.51, "r²SCAN": 0.38, "RPBE": 0.32}, {"member": "a dangling bond on Ge, backed by two Ge and one O, at H99, 0.9 Å into the Ge from interface 1, Ge(001) under GeO₂", "note": "In HSE06 H194 ends on Ge88 alone, and not midway in a bond. The two paths differ in whether Ge91–H194 changes, so some of the functionals' spread may come from that.", "HSE06": 0.61, "HISS": 0.7, "r²SCAN": 0.57, "RPBE": 0.53}], "agreement": {"margin": 0.05, "all methods": {"on_each_member's_sign": {"agree": 3, "disagree": 0}, "on_each_pair's_order": {"agree": 2, "disagree": 0, "too_close_to_tell": 1}}, "HISS against HSE06": {"on_each_member's_sign": {"agree": 3, "disagree": 0}, "on_each_pair's_order": {"agree": 3, "disagree": 0}, "mean_difference": 0.0633, "mean_absolute_difference_as_percent_of_the_mean_size": 14.0, "mean_absolute_difference_in_changes_between_members_as_percent_of_their_mean_size": 28.6}, "r²SCAN against HSE06": {"on_each_member's_sign": {"agree": 3, "disagree": 0}, "on_each_pair's_order": {"agree": 3, "disagree": 0}, "mean_difference": -0.05, "mean_absolute_difference_as_percent_of_the_mean_size": 11.0, "mean_absolute_difference_in_changes_between_members_as_percent_of_their_mean_size": 10.7}, "RPBE against HSE06": {"on_each_member's_sign": {"agree": 3, "disagree": 0}, "on_each_pair's_order": {"agree": 2, "disagree": 0, "too_close_to_tell": 1}, "mean_difference": -0.0767, "mean_absolute_difference_as_percent_of_the_mean_size": 16.9, "mean_absolute_difference_in_changes_between_members_as_percent_of_their_mean_size": 17.9}}}, {"quantity": "the reaction energy, in eV", "methods_and_checks": ["Plane-wave PAW DFT, with waves that fade out about a cutoff of 510 eV and end at 561, the one k-point (¼, ¼, ¼) and 0.01 eV of Gaussian smearing. A learned potential proposed each route, and r²SCAN and HSE06 each relaxed its ends and its elastic band, unless a member's note says otherwise. The other hybrids are single points on HSE06's path, and the other functionals on r²SCAN's. Each member has its own lowest route, so the partner atoms can differ, as well as what the series changes. A route has a start and an end. Each is this route's own local minimum, with the reactants or the products side by side, and their lowest form can lie well under it. Against 10 measured activation energies of H₂'s reaction with dangling bonds and of the H's loss, with zero-point terms, HSE06 was 0.35 eV off on average (16% of their size). That missed our marks, but beat predicting no change between like cases. The others' mean misses were: HISS 0.36 eV (17%), r²SCAN 0.39 eV (18%). At the Si and Ge of a channel, its barriers counted from H₂ in the gas were on average 0.33 eV too low (21%), and its energies to free an H atom 0.48 eV too high (18%). Some of the measured barriers count from H₂ dissolved in the oxide, which could move that first error by 0.1 eV (6%) either way. Those are all in Si, SiGe, SiC or SiO₂, and no other material's, passivant's or step's energy was checked."], "members": [{"member": "a dangling bond on Ge, backed by three Ge, at H101, 1.5 Å into the Ge from interface 2, Ge(001) under GeO₂", "HSE06": 1.15, "HISS": 1.35, "r²SCAN": 1.13, "RPBE": 0.9}, {"member": "a dangling bond on Ge, backed by three Ge, at H102, 1.5 Å into the Ge from interface 2, Ge(001) under GeO₂", "note": "In HSE06 H194 ends on Ge3 alone, and not midway in a bond. The two paths differ in whether Ge4–H194 changes, so some of the functionals' spread may come from that.", "HSE06": 0.69, "HISS": 0.75, "r²SCAN": 0.64, "RPBE": 0.55}, {"member": "a dangling bond on Ge, backed by two Ge and one O, at H99, 0.9 Å into the Ge from interface 1, Ge(001) under GeO₂", "note": "In HSE06 H194 ends on Ge88 alone, and not midway in a bond. The two paths differ in whether Ge91–H194 changes, so some of the functionals' spread may come from that.", "HSE06": 0.78, "HISS": 0.92, "r²SCAN": 0.72, "RPBE": 0.56}], "agreement": {"margin": 0.05, "all methods": {"on_each_member's_sign": {"agree": 3, "disagree": 0}, "on_each_pair's_order": {"agree": 2, "disagree": 0, "too_close_to_tell": 1}}, "HISS against HSE06": {"on_each_member's_sign": {"agree": 3, "disagree": 0}, "on_each_pair's_order": {"agree": 3, "disagree": 0}, "mean_difference": 0.133, "mean_absolute_difference_as_percent_of_the_mean_size": 15.3, "mean_absolute_difference_in_changes_between_members_as_percent_of_their_mean_size": 30.4}, "r²SCAN against HSE06": {"on_each_member's_sign": {"agree": 3, "disagree": 0}, "on_each_pair's_order": {"agree": 3, "disagree": 0}, "mean_difference": -0.0433, "mean_absolute_difference_as_percent_of_the_mean_size": 5.0, "mean_absolute_difference_in_changes_between_members_as_percent_of_their_mean_size": 8.7}, "RPBE against HSE06": {"on_each_member's_sign": {"agree": 3, "disagree": 0}, "on_each_pair's_order": {"agree": 2, "disagree": 0, "too_close_to_tell": 1}, "mean_difference": -0.203, "mean_absolute_difference_as_percent_of_the_mean_size": 23.3, "mean_absolute_difference_in_changes_between_members_as_percent_of_their_mean_size": 23.9}}}, {"quantity": "the top's height over the separated reactants, with the site neutral, any molecule in the gas and any carrier at the band edge of Ge, in eV", "methods_and_checks": ["Plane-wave PAW DFT, with waves that fade out about a cutoff of 510 eV and end at 561, the one k-point (¼, ¼, ¼) and 0.01 eV of Gaussian smearing. A learned potential proposed each route, and r²SCAN and HSE06 each relaxed its ends and its elastic band, unless a member's note says otherwise. The other hybrids are single points on HSE06's path, and the other functionals on r²SCAN's. Each member has its own lowest route, so the partner atoms can differ, as well as what the series changes. A route has a start and an end. Each is this route's own local minimum, with the reactants or the products side by side, and their lowest form can lie well under it. Against 10 measured activation energies of H₂'s reaction with dangling bonds and of the H's loss, with zero-point terms, HSE06 was 0.35 eV off on average (16% of their size). That missed our marks, but beat predicting no change between like cases. The others' mean misses were: HISS 0.36 eV (17%), r²SCAN 0.39 eV (18%). At the Si and Ge of a channel, its barriers counted from H₂ in the gas were on average 0.33 eV too low (21%), and its energies to free an H atom 0.48 eV too high (18%). Some of the measured barriers count from H₂ dissolved in the oxide, which could move that first error by 0.1 eV (6%) either way. Those are all in Si, SiGe, SiC or SiO₂, and no other material's, passivant's or step's energy was checked."], "members": [{"member": "a dangling bond on Ge, backed by three Ge, at H101, 1.5 Å into the Ge from interface 2, Ge(001) under GeO₂", "HSE06": 1.48, "HISS": 1.69, "r²SCAN": 1.39, "RPBE": 1.17}, {"member": "a dangling bond on Ge, backed by three Ge, at H102, 1.5 Å into the Ge from interface 2, Ge(001) under GeO₂", "note": "In HSE06 H194 ends on Ge3 alone, and not midway in a bond. The two paths differ in whether Ge4–H194 changes, so some of the functionals' spread may come from that.", "HSE06": 1.1, "HISS": 1.26, "r²SCAN": 1.02, "RPBE": 0.88}, {"member": "a dangling bond on Ge, backed by two Ge and one O, at H99, 0.9 Å into the Ge from interface 1, Ge(001) under GeO₂", "note": "In HSE06 H194 ends on Ge88 alone, and not midway in a bond. The two paths differ in whether Ge91–H194 changes, so some of the functionals' spread may come from that.", "HSE06": 1.4, "HISS": 1.62, "r²SCAN": 1.29, "RPBE": 1.1}], "agreement": {"margin": 0.05, "all methods": {"on_each_member's_sign": {"agree": 3, "disagree": 0}, "on_each_pair's_order": {"agree": 3, "disagree": 0}}, "HISS against HSE06": {"on_each_member's_sign": {"agree": 3, "disagree": 0}, "on_each_pair's_order": {"agree": 3, "disagree": 0}, "mean_difference": 0.197, "mean_absolute_difference_as_percent_of_the_mean_size": 14.8, "mean_absolute_difference_in_changes_between_members_as_percent_of_their_mean_size": 15.8}, "r²SCAN against HSE06": {"on_each_member's_sign": {"agree": 3, "disagree": 0}, "on_each_pair's_order": {"agree": 3, "disagree": 0}, "mean_difference": -0.0933, "mean_absolute_difference_as_percent_of_the_mean_size": 7.0, "mean_absolute_difference_in_changes_between_members_as_percent_of_their_mean_size": 7.9}, "RPBE against HSE06": {"on_each_member's_sign": {"agree": 3, "disagree": 0}, "on_each_pair's_order": {"agree": 3, "disagree": 0}, "mean_difference": -0.277, "mean_absolute_difference_as_percent_of_the_mean_size": 20.9, "mean_absolute_difference_in_changes_between_members_as_percent_of_their_mean_size": 23.7}}}]}